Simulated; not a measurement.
{"formula": "ScZrAl4", "space_group": "F-43m", "property": "phonon-limited electrical resistivity", "method": {"name": "Harmonic phonons and their coupling to the electrons by linear response in r²SCAN, without spin–orbit coupling, and then the Boltzmann equation, whose result our own script scales to the converged plasma energy", "program": "dft", "known_error": "In our tests it gave 0.35 to 1.6 times the measured resistivities of 37 compounds, and typically 0.85 times."}, "notes": ["The mesh of phonons stands for a supercell 13 Å wide. The electrons' smearing of 0.4 eV, with which the phonons were calculated, can hide a weak charge-density wave. For the sums over the Fermi surface, the phonons and their coupling were interpolated onto a much denser mesh.", "The wire is a square one along an edge of the cubic cell, whose walls scatter every electron diffusely. Wires in other directions may differ: in our two tests on cubic metals, they gave up to 7% more in NiAl, and about twice as much in ReO₃.", "In our tests on 20 superconductors, λ in r²SCAN was typically 1.5 times the value inferred from experiment."], "caution": "Some of these results are doubtful; see the notes after them.", "values": {"resistivity_300K_microohm_cm": 17, "resistivity_rise_300K_percent_per_K": 0.39, "resistivity_77K_microohm_cm": 1.7, "resistivity_of_8nm_wire_along_best_of_three_axes_300K_microohm_cm": 50, "current_weighted_mean_free_path_300K_nm": 16, "drude_lifetime_300K_fs": 37, "electronic_thermal_conductivity_by_wiedemann_franz_300K_W_per_m_K": 44, "plasma_energy_eV": 2.8, "root_mean_square_fermi_speed_1e6_m_per_s": 0.41, "states_of_both_spins_at_fermi_level_per_eV_per_atom": 0.32, "electron_phonon_coupling_lambda": 0.11, "transport_electron_phonon_coupling": 0.12, "phonon_energy_below_which_half_of_the_transport_coupling_lies_meV": 25, "phonon_energy_below_which_half_of_the_resistivity_at_77K_lies_meV": 21}, "structure": {"cell": {"a": 7.523}, "sites": [["Sc", "4a", 0, 0, 0], ["Zr", "4c", 0.25, 0.25, 0.25], ["Al", "16e", 0.6249, 0.6249, 0.6249]], "relaxed_in": "r²SCAN", "starting_structure": "a calculated one from the Alexandria database"}, "ground_state": {"method": "r²SCAN", "program": "dft", "energy_above_hull_meV_per_atom": 2, "magnetic_order": "none"}, "notes_on_the_results": {"notes": ["In μΩ cm, the resistivity is 1207 times the transport coupling, λ_tr, over the square of the plasma energy in eV, times 0.91 for how fully 300 K excites the phonons, and times 1.01 for the rest: the current favours the states that scatter least, and the bands change within kT of the Fermi level. The rise with temperature and the value at 77 K are by Ziman's formula, which at 77 K lay 10 to 80% above the full Boltzmann equation in our tests.", "The mean free path isn't scaled to the converged plasma energy, and its convergence with the mesh for the Fermi surface wasn't checked. With an eighth of the points on the mesh for the Fermi surface, the resistivity comes out within 1%, and the wire's differs by under 1%. The full mesh's density of states is within 3% of the converged one. The phonons' own mesh wasn't refined. At q = (0.5, 0.5, 0.5) in the reciprocal axes of the cell that is given, where a distortion would double the primitive cell, the phonons are merely interpolated, so an instability there could be missed."]}, "run_times": {"this_property": ["r²SCAN single point, 2 runs (6 atoms): 4 s (5×5×5 k-mesh) and 14 s (1,024 k-points) on 4 vCPUs (Intel Xeon).", "r²SCAN relaxation (6 atoms, 7×7×7 k-mesh, 2 steps): 13 s on 4 vCPUs (Intel Xeon).", "r²SCAN DFPT electron–phonon coupling with its ground state, Boltzmann resistivity and Eliashberg equations (6 atoms, 432 k-points, 16-point q-mesh, 8,192-point fine k- and q-mesh): 18 min on 16 vCPUs (Intel Xeon).", "Together these used 4.7 vCPU-hours."]}}